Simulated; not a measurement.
{"material": "amorphous Lu₀.₈Sc₀.₂O₁.₅ on GaN", "family": "amorphous insulators on GaN and silicon carbide", "design": {"channel": "GaN", "host": "Lu", "guest": "Sc", "share": 0.2, "nitrogen": 0}, "what": "one periodic stack of amorphous Lu₀.₈Sc₀.₂O₁.₅ and GaN(0001), with two interfaces", "formula": "Ga120Lu32Sc8H18N120O69", "method": "Quenched from the melt with the learned potential PET-MAD, and partly relaxed in r²SCAN with the channel's inner planes held. The barriers use this stack's line-up, HSE06 edges for the channel, and dielectric-dependent PBE0 edges for the vibrating glass. The channel is two mirrored halves, whose backs are capped with hydrogen and face each other across a gap.", "check_against_measurements": {"summary": "Barriers for holes were compared with 18 photoemission values from three groups, mostly of simple oxides on GaN. A change of insulator within one group's values was 0.63 eV off, against 1.03 eV for predicting no change, but among the metal oxides alone it was hardly better than predicting no change. Barriers for electrons failed the same check (1.6 eV off, no better than no change), and oxynitrides, the interface's own dipole and the other properties are unchecked.", "properties": {"barrier for holes": {"bar": "missed, with an error in a change of 0.63 eV, where 0.5 was allowed and predicting no change gives 1.03", "least_change_taken_as_resolved": "0.65 eV"}}, "failed": {"barrier for electrons": "an error in a change of 1.63 eV, against a bar of 0.50 and 1.60 for predicting no change"}}, "known_limit": "Against 12 measured cases on GaN and SiC, ten of this method's conduction edges were within about 0.8 eV, as often high as low. MgO's was about 3 eV too low, and that of an oxide of Al and Ti 1.5 eV too high. So a change in the barrier for electrons between insulators was no better than predicting none.", "caveats": ["By our own rule, a cell is partly crystallised if its cations' strongest Bragg peak is over half a perfect crystal's. Glassy ones have 0.15 to 0.4 of it, and some lie between.", "The hybrid's gaps of these glasses can miss those of real films by about 2 eV either way. Silica's is 9.9 eV against a measured 8.9 (Afanas'ev and Stesmans, 2000), and MgO's barriers on GaN are 2.3 eV for holes and 0.1 for electrons, against a measured 1.2 and 2.8 (Supardan and colleagues, 2019)."], "quench_ps": 13.8, "partly_crystallised": false, "strongest_bragg_peak_of_the_cations": 0.337, "barriers_ev": {"electrons": 1.45, "holes": 1.159}, "r2scan_gap_at_one_k_point_ev": 2.088, "largest_force_left_ev_angstrom": 0.068, "structure_from_learned_potential": {"lattice_angstrom": [[9.567, 5.524, 0.0], [-9.567, 5.524, 0.0], [0.0, 0.0, 44.955]], "sites_fractional": [["Ga", 0.0071, 0.5028, 0.6251], ["Ga", 0.166, 0.8353, 0.6221], ["Ga", 0.9997, 0.0022, 0.6236], ["Ga", 0.1616, 0.3294, 0.622], ["Ga", 0.3365, 0.669, 0.6236], ["Ga", 0.3333, 0.1678, 0.6242], ["Ga", 0.502, 0.5038, 0.6241], ["Ga", 0.6669, 0.835, 0.6252], ["Ga", 0.5039, 0.007, 0.6223], ["Ga", 0.668, 0.3367, 0.6245], ["Ga", 0.8316, 0.6679, 0.6255], ["Ga", 0.8329, 0.1728, 0.6239], ["N", 0.1702, 0.6697, 0.6094], ["N", 0.334, 0.0026, 0.6093], ["N", 0.1664, 0.165, 0.609], ["N", 0.3327, 0.5, 0.6102], ["N", 0.5024, 0.8368, 0.61], ["N", 0.5012, 0.3358, 0.6102], ["N", 0.6684, 0.6702, 0.6099], ["N", 0.8328, 0.0034, 0.6105], ["N", 0.6678, 0.1725, 0.6089], ["N", 0.837, 0.5035, 0.6113], ["N", 0.9973, 0.8337, 0.61], ["N", 0.9982, 0.3353, 0.6088], ["Ga", 0.1669, 0.6665, 0.5662], ["Ga", 0.3335, 0.0007, 0.566], ["Ga", 0.1667, 0.1661, 0.566], ["Ga", 0.3336, 0.5001, 0.5664], ["Ga", 0.5006, 0.8336, 0.5664], ["Ga", 0.5003, 0.3336, 0.5667], ["Ga", 0.6673, 0.6673, 0.5666], ["Ga", 0.8331, 0.0004, 0.5668], ["Ga", 0.6672, 0.1679, 0.5659], ["Ga", 0.8341, 0.5006, 0.5672], ["Ga", 0.999, 0.833, 0.5664], ["Ga", 0.9993, 0.3336, 0.566], ["N", 0.0, 0.5, 0.5521], ["N", 0.1667, 0.8333, 0.5521], ["N", 0.0, 0.0, 0.5521], ["N", 0.1667, 0.3333, 0.5521], ["N", 0.3333, 0.6667, 0.5521], ["N", 0.3333, 0.1667, 0.5521], ["N", 0.5, 0.5, 0.5521], ["N", 0.6667, 0.8333, 0.5521], ["N", 0.5, 0.0, 0.5521], ["N", 0.6667, 0.3333, 0.5521], ["N", 0.8333, 0.6667, 0.5521], ["N", 0.8333, 0.1667, 0.5521], ["Ga", 0.0, 0.5, 0.5086], ["Ga", 0.1667, 0.8333, 0.5086], ["Ga", 0.0, 0.0, 0.5086], ["Ga", 0.1667, 0.3333, 0.5086], ["Ga", 0.3333, 0.6667, 0.5086], ["Ga", 0.3333, 0.1667, 0.5086], ["Ga", 0.5, 0.5, 0.5086], ["Ga", 0.6667, 0.8333, 0.5086], ["Ga", 0.5, 0.0, 0.5086], ["Ga", 0.6667, 0.3333, 0.5086], ["Ga", 0.8333, 0.6667, 0.5086], ["Ga", 0.8333, 0.1667, 0.5086], ["N", 0.1667, 0.6667, 0.4943], ["N", 0.3333, 1.0, 0.4943], ["N", 0.1667, 0.1667, 0.4943], ["N", 0.3333, 0.5, 0.4943], ["N", 0.5, 0.8333, 0.4943], ["N", 0.5, 0.3333, 0.4943], ["N", 0.6667, 0.6667, 0.4943], ["N", 0.8333, 1.0, 0.4943], ["N", 0.6667, 0.1667, 0.4943], ["N", 0.8333, 0.5, 0.4943], ["N", 0.0, 0.8333, 0.4943], ["N", 1.0, 0.3333, 0.4943], ["Ga", 0.1667, 0.6667, 0.4508], ["Ga", 0.3333, 1.0, 0.4508], ["Ga", 0.1667, 0.1667, 0.4508], ["Ga", 0.3333, 0.5, 0.4508], ["Ga", 0.5, 0.8333, 0.4508], ["Ga", 0.5, 0.3333, 0.4508], ["Ga", 0.6667, 0.6667, 0.4508], ["Ga", 0.8333, 1.0, 0.4508], ["Ga", 0.6667, 0.1667, 0.4508], ["Ga", 0.8333, 0.5, 0.4508], ["Ga", 0.0, 0.8333, 0.4508], ["Ga", 1.0, 0.3333, 0.4508], ["N", 0.0, 0.5, 0.4366], ["N", 0.1667, 0.8333, 0.4366], ["N", 0.0, 0.0, 0.4366], ["N", 0.1667, 0.3333, 0.4366], ["N", 0.3333, 0.6667, 0.4366], ["N", 0.3333, 0.1667, 0.4366], ["N", 0.5, 0.5, 0.4366], ["N", 0.6667, 0.8333, 0.4366], ["N", 0.5, 0.0, 0.4366], ["N", 0.6667, 0.3333, 0.4366], ["N", 0.8333, 0.6667, 0.4366], ["N", 0.8333, 0.1667, 0.4366], ["Ga", 0.0, 0.5, 0.393], ["Ga", 0.1667, 0.8333, 0.393], ["Ga", 0.0, 0.0, 0.393], ["Ga", 0.1667, 0.3333, 0.393], ["Ga", 0.3333, 0.6667, 0.393], ["Ga", 0.3333, 0.1667, 0.393], ["Ga", 0.5, 0.5, 0.393], ["Ga", 0.6667, 0.8333, 0.393], ["Ga", 0.5, 0.0, 0.393], ["Ga", 0.6667, 0.3333, 0.393], ["Ga", 0.8333, 0.6667, 0.393], ["Ga", 0.8333, 0.1667, 0.393], ["N", 0.1667, 0.6667, 0.3788], ["N", 0.3333, 1.0, 0.3788], ["N", 0.1667, 0.1667, 0.3788], ["N", 0.3333, 0.5, 0.3788], ["N", 0.5, 0.8333, 0.3788], ["N", 0.5, 0.3333, 0.3788], ["N", 0.6667, 0.6667, 0.3788], ["N", 0.8333, 1.0, 0.3788], ["N", 0.6667, 0.1667, 0.3788], ["N", 0.8333, 0.5, 0.3788], ["N", 0.0, 0.8333, 0.3788], ["N", 1.0, 0.3333, 0.3788], ["H", 0.3333, 1.0, 0.3561], ["H", 0.1667, 0.1667, 0.3561], ["H", 0.3333, 0.5, 0.3561], ["H", 0.5, 0.8333, 0.3561], ["H", 0.6667, 0.6667, 0.3561], ["H", 0.6667, 0.1667, 0.3561], ["H", 0.8333, 0.5, 0.3561], ["H", 0.0, 0.8333, 0.3561], ["H", 1.0, 0.3333, 0.3561], ["Ga", 0.001, 0.5034, 0.0018], ["Ga", 0.1683, 0.8313, 0.9992], ["Ga", 0.9985, 0.999, 0.9973], ["Ga", 0.1663, 0.3336, 0.0083], ["Ga", 0.3347, 0.6678, 0.002], ["Ga", 0.3329, 0.1684, 0.0013], ["Ga", 0.5036, 0.5072, 0.999], ["Ga", 0.6743, 0.8415, 0.9994], ["Ga", 0.5005, 0.9999, 0.0083], ["Ga", 0.6627, 0.3349, 0.9972], ["Ga", 0.8357, 0.6682, 0.9957], ["Ga", 0.8364, 0.1684, 0.0005], ["N", 0.1689, 0.6676, 0.0158], ["N", 0.333, 0.9993, 0.0152], ["N", 0.163, 0.1644, 0.0147], ["N", 0.335, 0.5, 0.0152], ["N", 0.5038, 0.8345, 0.0155], ["N", 0.5008, 0.3378, 0.0137], ["N", 0.672, 0.6729, 0.0134], ["N", 0.8381, 0.0048, 0.0148], ["N", 0.6676, 0.1704, 0.0135], ["N", 0.8296, 0.4992, 0.0132], ["N", 0.0014, 0.8342, 0.0127], ["N", 1.0, 0.3348, 0.0158], ["Ga", 0.1668, 0.6672, 0.0583], ["Ga", 0.3311, 0.999, 0.0588], ["Ga", 0.1651, 0.1638, 0.0585], ["Ga", 0.3356, 0.5012, 0.0589], ["Ga", 0.5013, 0.8321, 0.059], ["Ga", 0.5011, 0.3347, 0.0572], ["Ga", 0.6688, 0.6679, 0.0568], ["Ga", 0.8344, 0.0002, 0.0576], ["Ga", 0.6688, 0.1697, 0.0582], ["Ga", 0.8321, 0.5008, 0.0568], ["Ga", 0.9991, 0.8327, 0.0564], ["Ga", 0.9987, 0.3337, 0.0591], ["N", 0.0, 0.5, 0.072], ["N", 0.1667, 0.8333, 0.072], ["N", 0.0, 0.0, 0.072], ["N", 0.1667, 0.3333, 0.072], ["N", 0.3333, 0.6667, 0.072], ["N", 0.3333, 0.1667, 0.072], ["N", 0.5, 0.5, 0.072], ["N", 0.6667, 0.8333, 0.072], ["N", 0.5, 0.0, 0.072], ["N", 0.6667, 0.3333, 0.072], ["N", 0.8333, 0.6667, 0.072], ["N", 0.8333, 0.1667, 0.072], ["Ga", 0.0, 0.5, 0.1155], ["Ga", 0.1667, 0.8333, 0.1155], ["Ga", 0.0, 0.0, 0.1155], ["Ga", 0.1667, 0.3333, 0.1155], ["Ga", 0.3333, 0.6667, 0.1155], ["Ga", 0.3333, 0.1667, 0.1155], ["Ga", 0.5, 0.5, 0.1155], ["Ga", 0.6667, 0.8333, 0.1155], ["Ga", 0.5, 0.0, 0.1155], ["Ga", 0.6667, 0.3333, 0.1155], ["Ga", 0.8333, 0.6667, 0.1155], ["Ga", 0.8333, 0.1667, 0.1155], ["N", 0.1667, 0.6667, 0.1298], ["N", 0.3333, 1.0, 0.1298], ["N", 0.1667, 0.1667, 0.1298], ["N", 0.3333, 0.5, 0.1298], ["N", 0.5, 0.8333, 0.1298], ["N", 0.5, 0.3333, 0.1298], ["N", 0.6667, 0.6667, 0.1298], ["N", 0.8333, 1.0, 0.1298], ["N", 0.6667, 0.1667, 0.1298], ["N", 0.8333, 0.5, 0.1298], ["N", 0.0, 0.8333, 0.1298], ["N", 1.0, 0.3333, 0.1298], ["Ga", 0.1667, 0.6667, 0.1733], ["Ga", 0.3333, 1.0, 0.1733], ["Ga", 0.1667, 0.1667, 0.1733], ["Ga", 0.3333, 0.5, 0.1733], ["Ga", 0.5, 0.8333, 0.1733], ["Ga", 0.5, 0.3333, 0.1733], ["Ga", 0.6667, 0.6667, 0.1733], ["Ga", 0.8333, 1.0, 0.1733], ["Ga", 0.6667, 0.1667, 0.1733], ["Ga", 0.8333, 0.5, 0.1733], ["Ga", 0.0, 0.8333, 0.1733], ["Ga", 1.0, 0.3333, 0.1733], ["N", 0.0, 0.5, 0.1876], ["N", 0.1667, 0.8333, 0.1876], ["N", 0.0, 0.0, 0.1876], ["N", 0.1667, 0.3333, 0.1876], ["N", 0.3333, 0.6667, 0.1876], ["N", 0.3333, 0.1667, 0.1876], ["N", 0.5, 0.5, 0.1876], ["N", 0.6667, 0.8333, 0.1876], ["N", 0.5, 0.0, 0.1876], ["N", 0.6667, 0.3333, 0.1876], ["N", 0.8333, 0.6667, 0.1876], ["N", 0.8333, 0.1667, 0.1876], ["Ga", 0.0, 0.5, 0.2311], ["Ga", 0.1667, 0.8333, 0.2311], ["Ga", 0.0, 0.0, 0.2311], ["Ga", 0.1667, 0.3333, 0.2311], ["Ga", 0.3333, 0.6667, 0.2311], ["Ga", 0.3333, 0.1667, 0.2311], ["Ga", 0.5, 0.5, 0.2311], ["Ga", 0.6667, 0.8333, 0.2311], ["Ga", 0.5, 0.0, 0.2311], ["Ga", 0.6667, 0.3333, 0.2311], ["Ga", 0.8333, 0.6667, 0.2311], ["Ga", 0.8333, 0.1667, 0.2311], ["N", 0.1667, 0.6667, 0.2453], ["N", 0.3333, 1.0, 0.2453], ["N", 0.1667, 0.1667, 0.2453], ["N", 0.3333, 0.5, 0.2453], ["N", 0.5, 0.8333, 0.2453], ["N", 0.5, 0.3333, 0.2453], ["N", 0.6667, 0.6667, 0.2453], ["N", 0.8333, 1.0, 0.2453], ["N", 0.6667, 0.1667, 0.2453], ["N", 0.8333, 0.5, 0.2453], ["N", 0.0, 0.8333, 0.2453], ["N", 1.0, 0.3333, 0.2453], ["H", 0.3333, 1.0, 0.268], ["H", 0.1667, 0.1667, 0.268], ["H", 0.3333, 0.5, 0.268], ["H", 0.5, 0.8333, 0.268], ["H", 0.6667, 0.6667, 0.268], ["H", 0.6667, 0.1667, 0.268], ["H", 0.8333, 0.5, 0.268], ["H", 0.0, 0.8333, 0.268], ["H", 1.0, 0.3333, 0.268], ["O", 0.2782, 0.3493, 0.7969], ["O", 0.6983, 0.9165, 0.8979], ["Lu", 0.3396, 0.8492, 0.6824], ["O", 0.1305, 0.7433, 0.9024], ["Lu", 0.9758, 0.0035, 0.7531], ["O", 0.0202, 0.4489, 0.8443], ["O", 0.6494, 0.3256, 0.9551], ["O", 0.6713, 0.0232, 0.7174], ["O", 0.8095, 0.3075, 0.781], ["O", 0.6787, 0.5033, 0.7188], ["O", 0.0199, 0.1231, 0.898], ["Lu", 0.8832, 0.951, 0.868], ["O", 0.8395, 0.8291, 0.7827], ["O", 0.0434, 0.4539, 0.9053], ["Lu", 0.7418, 0.6322, 0.8644], ["Sc", 0.0008, 0.2878, 0.8759], ["O", 0.122, 0.5064, 0.7267], ["Sc", 0.3224, 0.8882, 0.8848], ["O", 0.674, 0.8335, 0.6665], ["Lu", 0.6231, 0.745, 0.7961], ["O", 0.3293, 0.1796, 0.6649], ["O", 0.7035, 0.7823, 0.842], ["Lu", 0.6531, 0.3224, 0.7524], ["O", 0.3833, 0.1784, 0.8415], ["O", 0.9834, 0.6735, 0.7807], ["O", 0.4985, 0.1816, 0.7205], ["Lu", 0.2149, 0.4851, 0.6882], ["O", 0.1302, 0.3071, 0.662], ["O", 0.1055, 0.5085, 0.7863], ["Lu", 0.1841, 0.6389, 0.9353], ["O", 0.5975, 0.4516, 0.8418], ["Lu", 0.5759, 0.2868, 0.8684], ["Lu", 0.7704, 0.1291, 0.8072], ["Lu", 0.1675, 0.1792, 0.6914], ["O", 0.818, 0.1995, 0.902], ["O", 0.5877, 0.622, 0.8979], ["Sc", 0.2212, 0.475, 0.8183], ["Lu", 0.043, 0.8604, 0.9299], ["O", 0.4887, 0.9037, 0.854], ["Lu", 0.0805, 0.8516, 0.8137], ["O", 0.1699, 0.8094, 0.9593], ["Lu", 0.5276, 0.721, 0.9337], ["O", 0.9862, 0.676, 0.7223], ["O", 0.4779, 0.1793, 0.7823], ["Lu", 0.2279, 0.1644, 0.8759], ["O", 0.3535, 0.671, 0.9623], ["O", 0.8498, 0.1863, 0.9602], ["O", 0.9901, 0.1606, 0.7215], ["Lu", 0.4885, 0.3438, 0.6908], ["O", 0.32, 0.3726, 0.7088], ["O", 0.6812, 0.883, 0.9596], ["O", 0.0311, 0.5084, 0.6656], ["Lu", 0.4683, 0.3474, 0.8059], ["Lu", 0.9207, 0.4949, 0.8077], ["Lu", 0.8163, 0.6638, 0.7534], ["O", 0.2366, 0.8753, 0.8454], ["O", 0.0704, 0.0161, 0.8422], ["Lu", 0.5044, 0.7256, 0.8656], ["O", 0.773, 0.4668, 0.894], ["O", 0.5183, 0.5424, 0.9591], ["O", 0.901, 0.7945, 0.8928], ["Lu", 0.8663, 0.5006, 0.6907], ["O", 0.5135, 0.0851, 0.8977], ["O", 0.3129, 0.146, 0.9625], ["Lu", 0.3126, 0.0397, 0.7516], ["O", 0.0109, 0.4941, 0.9621], ["Sc", 0.6631, 0.0607, 0.8758], ["O", 0.3442, 0.6766, 0.6656], ["Lu", 0.9908, 0.5795, 0.8764], ["O", 0.1461, 0.0417, 0.7831], ["O", 0.833, 0.6677, 0.6676], ["O", 0.996, 0.001, 0.6655], ["Sc", 0.1139, 0.1686, 0.8111], ["Lu", 0.4243, 0.0086, 0.82], ["Sc", 0.8459, 0.0402, 0.9329], ["O", 0.8076, 0.3257, 0.7209], ["O", 0.8057, 0.1663, 0.6646], ["Lu", 0.9742, 0.3196, 0.748], ["O", 0.6444, 0.1749, 0.8383], ["Lu", 0.8275, 0.0176, 0.6889], ["O", 0.3345, 0.8497, 0.7294], ["Sc", 0.4191, 0.1528, 0.929], ["O", 0.9228, 0.6509, 0.8389], ["O", 0.605, 0.9346, 0.7903], ["Sc", 0.6536, 0.1664, 0.6907], ["Lu", 0.6475, 0.5069, 0.9305], ["O", 0.5713, 0.7155, 0.7467], ["O", 0.4172, 0.6264, 0.8235], ["O", 0.2422, 0.0175, 0.9053], ["Lu", 0.6495, 0.6734, 0.6959], ["O", 0.1427, 0.0085, 0.7226], ["O", 0.5205, 0.519, 0.6647], ["Lu", 0.8488, 0.3508, 0.9339], ["O", 0.9777, 0.9881, 0.9565], ["O", 0.5044, 0.0197, 0.6636], ["Lu", 0.5322, 0.8788, 0.7458], ["O", 0.2699, 0.8791, 0.7848], ["O", 0.3752, 0.7318, 0.9026], ["Lu", 0.0115, 0.8387, 0.6909], ["O", 0.855, 0.1161, 0.848], ["O", 0.8354, 0.6581, 0.9547], ["O", 0.1699, 0.3093, 0.8504], ["O", 0.1682, 0.8409, 0.6634], ["O", 0.6701, 0.3385, 0.6666], ["O", 0.4489, 0.3071, 0.9029], ["Lu", 0.1467, 0.6789, 0.7537], ["O", 0.9608, 0.1581, 0.7839], ["O", 0.6622, 0.4882, 0.7803], ["O", 0.844, 0.8392, 0.719]]}, "structure_after_r2scan": {"lattice_angstrom": [[9.567, 5.524, 0.0], [-9.567, 5.524, 0.0], [0.0, 0.0, 44.955]], "sites_fractional": [["Ga", 0.0052, 0.5, 0.6248], ["Ga", 0.1643, 0.8328, 0.6219], ["Ga", 0.998, 0.9995, 0.6236], ["Ga", 0.16, 0.3265, 0.622], ["Ga", 0.3349, 0.6663, 0.6235], ["Ga", 0.3314, 0.1652, 0.6241], ["Ga", 0.5005, 0.5009, 0.6241], ["Ga", 0.6655, 0.8315, 0.625], ["Ga", 0.502, 0.0039, 0.622], ["Ga", 0.6662, 0.3334, 0.6244], ["Ga", 0.8297, 0.6642, 0.6255], ["Ga", 0.8313, 0.1693, 0.6239], ["N", 0.169, 0.6674, 0.6093], ["N", 0.3324, 0.0002, 0.6091], ["N", 0.1648, 0.1626, 0.6089], ["N", 0.3312, 0.4976, 0.6102], ["N", 0.5009, 0.8339, 0.61], ["N", 0.4998, 0.3333, 0.6101], ["N", 0.6669, 0.6671, 0.6098], ["N", 0.8313, 0.0005, 0.6103], ["N", 0.6664, 0.1696, 0.6088], ["N", 0.8353, 0.5004, 0.611], ["N", 0.9956, 0.8311, 0.61], ["N", 0.9965, 0.3322, 0.6087], ["Ga", 0.1668, 0.6663, 0.5663], ["Ga", 0.3333, 0.0005, 0.5661], ["Ga", 0.1665, 0.1658, 0.566], ["Ga", 0.3334, 0.4998, 0.5665], ["Ga", 0.5005, 0.8333, 0.5665], ["Ga", 0.5002, 0.3333, 0.5667], ["Ga", 0.6672, 0.667, 0.5667], ["Ga", 0.8329, 0.0002, 0.5668], ["Ga", 0.6671, 0.1677, 0.566], ["Ga", 0.8338, 0.5003, 0.5672], ["Ga", 0.9987, 0.8328, 0.5665], ["Ga", 0.999, 0.3333, 0.5661], ["N", 0.0, 0.5, 0.5521], ["N", 0.1667, 0.8333, 0.5521], ["N", 0.0, 0.0, 0.5521], ["N", 0.1667, 0.3333, 0.5521], ["N", 0.3333, 0.6667, 0.5521], ["N", 0.3333, 0.1667, 0.5521], ["N", 0.5, 0.5, 0.5521], ["N", 0.6667, 0.8333, 0.5521], ["N", 0.5, 0.0, 0.5521], ["N", 0.6667, 0.3333, 0.5521], ["N", 0.8333, 0.6667, 0.5521], ["N", 0.8333, 0.1667, 0.5521], ["Ga", 0.0, 0.5, 0.5086], ["Ga", 0.1667, 0.8333, 0.5086], ["Ga", 0.0, 0.0, 0.5086], ["Ga", 0.1667, 0.3333, 0.5086], ["Ga", 0.3333, 0.6667, 0.5086], ["Ga", 0.3333, 0.1667, 0.5086], ["Ga", 0.5, 0.5, 0.5086], ["Ga", 0.6667, 0.8333, 0.5086], ["Ga", 0.5, 0.0, 0.5086], ["Ga", 0.6667, 0.3333, 0.5086], ["Ga", 0.8333, 0.6667, 0.5086], ["Ga", 0.8333, 0.1667, 0.5086], ["N", 0.1667, 0.6667, 0.4943], ["N", 0.3333, 1.0, 0.4943], ["N", 0.1667, 0.1667, 0.4943], ["N", 0.3333, 0.5, 0.4943], ["N", 0.5, 0.8333, 0.4943], ["N", 0.5, 0.3333, 0.4943], ["N", 0.6667, 0.6667, 0.4943], ["N", 0.8333, 1.0, 0.4943], ["N", 0.6667, 0.1667, 0.4943], ["N", 0.8333, 0.5, 0.4943], ["N", 0.0, 0.8333, 0.4943], ["N", 1.0, 0.3333, 0.4943], ["Ga", 0.1667, 0.6667, 0.4508], ["Ga", 0.3333, 1.0, 0.4508], ["Ga", 0.1667, 0.1667, 0.4508], ["Ga", 0.3333, 0.5, 0.4508], ["Ga", 0.5, 0.8333, 0.4508], ["Ga", 0.5, 0.3333, 0.4508], ["Ga", 0.6667, 0.6667, 0.4508], ["Ga", 0.8333, 1.0, 0.4508], ["Ga", 0.6667, 0.1667, 0.4508], ["Ga", 0.8333, 0.5, 0.4508], ["Ga", 0.0, 0.8333, 0.4508], ["Ga", 1.0, 0.3333, 0.4508], ["N", 0.0, 0.5, 0.4366], ["N", 0.1667, 0.8333, 0.4366], ["N", 0.0, 0.0, 0.4366], ["N", 0.1667, 0.3333, 0.4366], ["N", 0.3333, 0.6667, 0.4366], ["N", 0.3333, 0.1667, 0.4366], ["N", 0.5, 0.5, 0.4366], ["N", 0.6667, 0.8333, 0.4366], ["N", 0.5, 0.0, 0.4366], ["N", 0.6667, 0.3333, 0.4366], ["N", 0.8333, 0.6667, 0.4366], ["N", 0.8333, 0.1667, 0.4366], ["Ga", 0.0, 0.5, 0.393], ["Ga", 0.1667, 0.8333, 0.393], ["Ga", 0.0, 0.0, 0.393], ["Ga", 0.1667, 0.3333, 0.393], ["Ga", 0.3333, 0.6667, 0.393], ["Ga", 0.3333, 0.1667, 0.393], ["Ga", 0.5, 0.5, 0.393], ["Ga", 0.6667, 0.8333, 0.393], ["Ga", 0.5, 0.0, 0.393], ["Ga", 0.6667, 0.3333, 0.393], ["Ga", 0.8333, 0.6667, 0.393], ["Ga", 0.8333, 0.1667, 0.393], ["N", 0.1667, 0.6667, 0.3788], ["N", 0.3333, 1.0, 0.3788], ["N", 0.1667, 0.1667, 0.3788], ["N", 0.3333, 0.5, 0.3788], ["N", 0.5, 0.8333, 0.3788], ["N", 0.5, 0.3333, 0.3788], ["N", 0.6667, 0.6667, 0.3788], ["N", 0.8333, 1.0, 0.3788], ["N", 0.6667, 0.1667, 0.3788], ["N", 0.8333, 0.5, 0.3788], ["N", 0.0, 0.8333, 0.3788], ["N", 1.0, 0.3333, 0.3788], ["H", 0.3333, 1.0, 0.3561], ["H", 0.1667, 0.1667, 0.3561], ["H", 0.3333, 0.5, 0.3561], ["H", 0.5, 0.8333, 0.3561], ["H", 0.6667, 0.6667, 0.3561], ["H", 0.6667, 0.1667, 0.3561], ["H", 0.8333, 0.5, 0.3561], ["H", 0.0, 0.8333, 0.3561], ["H", 1.0, 0.3333, 0.3561], ["Ga", 0.9997, 0.5012, 0.0016], ["Ga", 0.1675, 0.8289, 0.9985], ["Ga", 0.9976, 0.9966, 0.9968], ["Ga", 0.1659, 0.3325, 0.0078], ["Ga", 0.3341, 0.6663, 0.0016], ["Ga", 0.3325, 0.1675, 0.0011], ["Ga", 0.5029, 0.5051, 0.9987], ["Ga", 0.6727, 0.8392, 0.9991], ["Ga", 0.5003, 0.9989, 0.0079], ["Ga", 0.663, 0.3337, 0.9973], ["Ga", 0.8344, 0.6663, 0.9958], ["Ga", 0.8363, 0.1659, 0.0006], ["N", 0.1681, 0.6657, 0.0155], ["N", 0.3324, 0.9977, 0.0149], ["N", 0.1619, 0.163, 0.0145], ["N", 0.3349, 0.4988, 0.015], ["N", 0.503, 0.8333, 0.0153], ["N", 0.5007, 0.3365, 0.0138], ["N", 0.671, 0.6713, 0.0133], ["N", 0.8372, 0.002, 0.0147], ["N", 0.6678, 0.1691, 0.0137], ["N", 0.8295, 0.4984, 0.0134], ["N", 0.0011, 0.8324, 0.0126], ["N", 0.9996, 0.3333, 0.0158], ["Ga", 0.1666, 0.6671, 0.058], ["Ga", 0.331, 0.9988, 0.0584], ["Ga", 0.1648, 0.1637, 0.0582], ["Ga", 0.3355, 0.501, 0.0586], ["Ga", 0.5012, 0.832, 0.0587], ["Ga", 0.5011, 0.3348, 0.0571], ["Ga", 0.6687, 0.6677, 0.0566], ["Ga", 0.8343, 0.9997, 0.0574], ["Ga", 0.6686, 0.1695, 0.0581], ["Ga", 0.8321, 0.5008, 0.0568], ["Ga", 0.9991, 0.8325, 0.0562], ["Ga", 0.9988, 0.3337, 0.0589], ["N", 0.0, 0.5, 0.072], ["N", 0.1667, 0.8333, 0.072], ["N", 0.0, 0.0, 0.072], ["N", 0.1667, 0.3333, 0.072], ["N", 0.3333, 0.6667, 0.072], ["N", 0.3333, 0.1667, 0.072], ["N", 0.5, 0.5, 0.072], ["N", 0.6667, 0.8333, 0.072], ["N", 0.5, 0.0, 0.072], ["N", 0.6667, 0.3333, 0.072], ["N", 0.8333, 0.6667, 0.072], ["N", 0.8333, 0.1667, 0.072], ["Ga", 0.0, 0.5, 0.1155], ["Ga", 0.1667, 0.8333, 0.1155], ["Ga", 0.0, 0.0, 0.1155], ["Ga", 0.1667, 0.3333, 0.1155], ["Ga", 0.3333, 0.6667, 0.1155], ["Ga", 0.3333, 0.1667, 0.1155], ["Ga", 0.5, 0.5, 0.1155], ["Ga", 0.6667, 0.8333, 0.1155], ["Ga", 0.5, 0.0, 0.1155], ["Ga", 0.6667, 0.3333, 0.1155], ["Ga", 0.8333, 0.6667, 0.1155], ["Ga", 0.8333, 0.1667, 0.1155], ["N", 0.1667, 0.6667, 0.1298], ["N", 0.3333, 1.0, 0.1298], ["N", 0.1667, 0.1667, 0.1298], ["N", 0.3333, 0.5, 0.1298], ["N", 0.5, 0.8333, 0.1298], ["N", 0.5, 0.3333, 0.1298], ["N", 0.6667, 0.6667, 0.1298], ["N", 0.8333, 1.0, 0.1298], ["N", 0.6667, 0.1667, 0.1298], ["N", 0.8333, 0.5, 0.1298], ["N", 0.0, 0.8333, 0.1298], ["N", 1.0, 0.3333, 0.1298], ["Ga", 0.1667, 0.6667, 0.1733], ["Ga", 0.3333, 1.0, 0.1733], ["Ga", 0.1667, 0.1667, 0.1733], ["Ga", 0.3333, 0.5, 0.1733], ["Ga", 0.5, 0.8333, 0.1733], ["Ga", 0.5, 0.3333, 0.1733], ["Ga", 0.6667, 0.6667, 0.1733], ["Ga", 0.8333, 1.0, 0.1733], ["Ga", 0.6667, 0.1667, 0.1733], ["Ga", 0.8333, 0.5, 0.1733], ["Ga", 0.0, 0.8333, 0.1733], ["Ga", 1.0, 0.3333, 0.1733], ["N", 0.0, 0.5, 0.1876], ["N", 0.1667, 0.8333, 0.1876], ["N", 0.0, 0.0, 0.1876], ["N", 0.1667, 0.3333, 0.1876], ["N", 0.3333, 0.6667, 0.1876], ["N", 0.3333, 0.1667, 0.1876], ["N", 0.5, 0.5, 0.1876], ["N", 0.6667, 0.8333, 0.1876], ["N", 0.5, 0.0, 0.1876], ["N", 0.6667, 0.3333, 0.1876], ["N", 0.8333, 0.6667, 0.1876], ["N", 0.8333, 0.1667, 0.1876], ["Ga", 0.0, 0.5, 0.2311], ["Ga", 0.1667, 0.8333, 0.2311], ["Ga", 0.0, 0.0, 0.2311], ["Ga", 0.1667, 0.3333, 0.2311], ["Ga", 0.3333, 0.6667, 0.2311], ["Ga", 0.3333, 0.1667, 0.2311], ["Ga", 0.5, 0.5, 0.2311], ["Ga", 0.6667, 0.8333, 0.2311], ["Ga", 0.5, 0.0, 0.2311], ["Ga", 0.6667, 0.3333, 0.2311], ["Ga", 0.8333, 0.6667, 0.2311], ["Ga", 0.8333, 0.1667, 0.2311], ["N", 0.1667, 0.6667, 0.2453], ["N", 0.3333, 1.0, 0.2453], ["N", 0.1667, 0.1667, 0.2453], ["N", 0.3333, 0.5, 0.2453], ["N", 0.5, 0.8333, 0.2453], ["N", 0.5, 0.3333, 0.2453], ["N", 0.6667, 0.6667, 0.2453], ["N", 0.8333, 1.0, 0.2453], ["N", 0.6667, 0.1667, 0.2453], ["N", 0.8333, 0.5, 0.2453], ["N", 0.0, 0.8333, 0.2453], ["N", 1.0, 0.3333, 0.2453], ["H", 0.3333, 1.0, 0.268], ["H", 0.1667, 0.1667, 0.268], ["H", 0.3333, 0.5, 0.268], ["H", 0.5, 0.8333, 0.268], ["H", 0.6667, 0.6667, 0.268], ["H", 0.6667, 0.1667, 0.268], ["H", 0.8333, 0.5, 0.268], ["H", 0.0, 0.8333, 0.268], ["H", 1.0, 0.3333, 0.268], ["O", 0.2655, 0.3312, 0.7963], ["O", 0.6873, 0.8987, 0.8979], ["Lu", 0.3354, 0.8452, 0.6825], ["O", 0.1208, 0.7273, 0.9024], ["Lu", 0.968, 0.9913, 0.753], ["O", 0.0115, 0.4315, 0.8441], ["O", 0.6527, 0.3249, 0.9556], ["O", 0.661, 0.0114, 0.717], ["O", 0.797, 0.2914, 0.781], ["O", 0.6734, 0.494, 0.7182], ["O", 0.0104, 0.1063, 0.8976], ["Lu", 0.8728, 0.9337, 0.868], ["O", 0.8277, 0.8147, 0.7817], ["O", 0.0354, 0.4377, 0.9052], ["Lu", 0.7314, 0.6146, 0.8631], ["Sc", 0.9914, 0.2705, 0.8759], ["O", 0.1106, 0.4928, 0.7262], ["Sc", 0.3128, 0.8712, 0.8847], ["O", 0.6705, 0.825, 0.666], ["Lu", 0.6123, 0.7266, 0.7952], ["O", 0.3249, 0.1746, 0.6646], ["O", 0.6943, 0.7662, 0.8411], ["Lu", 0.643, 0.3102, 0.7523], ["O", 0.3723, 0.1619, 0.8407], ["O", 0.9734, 0.6566, 0.7806], ["O", 0.4907, 0.1703, 0.72], ["Lu", 0.2102, 0.479, 0.6881], ["O", 0.1283, 0.3017, 0.6618], ["O", 0.0951, 0.4904, 0.7858], ["Lu", 0.1783, 0.6264, 0.935], ["O", 0.5918, 0.4333, 0.8406], ["Lu", 0.5663, 0.2707, 0.8683], ["Lu", 0.7601, 0.1126, 0.8074], ["Lu", 0.1627, 0.1723, 0.6919], ["O", 0.8091, 0.1813, 0.9026], ["O", 0.5785, 0.6051, 0.8973], ["Sc", 0.2109, 0.4564, 0.8179], ["Lu", 0.0303, 0.8428, 0.9295], ["O", 0.4795, 0.888, 0.8539], ["Lu", 0.0719, 0.8348, 0.8139], ["O", 0.1684, 0.8035, 0.9588], ["Lu", 0.5236, 0.7119, 0.9329], ["O", 0.9811, 0.6673, 0.722], ["O", 0.4692, 0.1646, 0.7819], ["Lu", 0.2189, 0.1497, 0.8755], ["O", 0.3508, 0.6657, 0.9619], ["O", 0.8491, 0.1779, 0.9605], ["O", 0.9829, 0.1502, 0.7216], ["Lu", 0.4845, 0.3367, 0.6909], ["O", 0.3171, 0.3664, 0.7086], ["O", 0.6754, 0.8758, 0.9593], ["O", 0.027, 0.5015, 0.6652], ["Lu", 0.4561, 0.331, 0.8055], ["Lu", 0.9128, 0.4775, 0.8078], ["Lu", 0.8093, 0.6507, 0.7532], ["O", 0.2278, 0.8595, 0.8452], ["O", 0.0585, 0.997, 0.8418], ["Lu", 0.4953, 0.7097, 0.8648], ["O", 0.7617, 0.4492, 0.8937], ["O", 0.5172, 0.536, 0.9588], ["O", 0.8894, 0.7751, 0.8922], ["Lu", 0.8624, 0.4917, 0.6909], ["O", 0.5024, 0.0679, 0.8981], ["O", 0.3131, 0.1485, 0.9624], ["Lu", 0.3035, 0.0243, 0.7515], ["O", 0.0045, 0.4862, 0.9619], ["Sc", 0.6533, 0.0442, 0.8762], ["O", 0.3399, 0.6719, 0.6656], ["Lu", 0.9804, 0.5621, 0.8765], ["O", 0.1369, 0.0245, 0.7829], ["O", 0.8298, 0.6587, 0.6672], ["O", 0.9921, 0.9952, 0.6652], ["Sc", 0.1034, 0.1504, 0.811], ["Lu", 0.4146, 0.9931, 0.8201], ["Sc", 0.8395, 0.0295, 0.9328], ["O", 0.7998, 0.3152, 0.7209], ["O", 0.8007, 0.157, 0.6644], ["Lu", 0.9642, 0.3065, 0.7481], ["O", 0.6346, 0.1589, 0.8386], ["Lu", 0.821, 0.0081, 0.6892], ["O", 0.3244, 0.8387, 0.7293], ["Sc", 0.4017, 0.1333, 0.9279], ["O", 0.9144, 0.6338, 0.8386], ["O", 0.5968, 0.9182, 0.7904], ["Sc", 0.6483, 0.1586, 0.6905], ["Lu", 0.6469, 0.4992, 0.9305], ["O", 0.5613, 0.7058, 0.7445], ["O", 0.4087, 0.6067, 0.8229], ["O", 0.2284, 0.9998, 0.9049], ["Lu", 0.6395, 0.6659, 0.6967], ["O", 0.1365, 0.9995, 0.7223], ["O", 0.5161, 0.5122, 0.6646], ["Lu", 0.8427, 0.3368, 0.934], ["O", 0.9733, 0.9795, 0.9563], ["O", 0.5001, 0.0139, 0.663], ["Lu", 0.523, 0.8695, 0.746], ["O", 0.2618, 0.8634, 0.7846], ["O", 0.3655, 0.7142, 0.9019], ["Lu", 0.0053, 0.83, 0.6907], ["O", 0.8437, 0.0996, 0.8484], ["O", 0.8331, 0.6552, 0.9548], ["O", 0.1585, 0.2904, 0.8497], ["O", 0.1637, 0.8351, 0.663], ["O", 0.6663, 0.3315, 0.6662], ["O", 0.4315, 0.2852, 0.9013], ["Lu", 0.1372, 0.6649, 0.7534], ["O", 0.9512, 0.1437, 0.7841], ["O", 0.6461, 0.477, 0.7791], ["O", 0.8366, 0.8297, 0.7186]]}, "definitions": "The barrier for holes is the channel's valence edge less the insulator's, and that for electrons is the insulator's conduction edge less the channel's. By our own rule, the glass's valence edge passes over one filled level for every 20 anions, which in oxides usually puts it 0.2 to 0.7 eV under the highest, and with nitrogen can put it further. Its conduction edge passes over up to as many empty levels that are spread over fewer than ten atoms.", "run_times": ["r²SCAN and HSE06 on the channel's crystal (4 atoms): 11 s on 16 vCPUs (Intel Xeon).", "melt, quench and vibrations of the glass with PET-MAD, 6 runs (100 atoms): 2,195 to 3,966 s each on 4 vCPUs (AMD EPYC).", "r²SCAN relaxation of the glass in the DFT code, 6 runs (100 atoms): 201 to 616 s each on 16 vCPUs (AMD EPYC, Intel Xeon).", "levels of the glass in the DFT code, once with HSE06 and twice with dielectric-dependent PBE0, 6 runs (100 atoms): 675 to 823 s each on 16 vCPUs (Intel Xeon).", "melt and quench of the insulator on the channel with PET-MAD, 10 runs (277 atoms): 797 to 1,746 s each on 16 vCPUs (AMD EPYC, Intel Xeon).", "r²SCAN relaxation of the stack in the DFT code, 10 runs (367 atoms): 353 to 829 s each on 16 vCPUs (AMD EPYC, Intel Xeon)."]}